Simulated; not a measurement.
{"formula": "Y3Mg3PdGa2", "space_group": "P-62m", "property": "vacancy", "of": {"defect": "Mg vacancy", "ends_as": "Ga on Mg's site beside a vacancy of Ga", "charge": 0}, "method": {"name": "r²SCAN supercell, relaxed in a fixed cell", "program": "dft", "known_error": "In 25 pure metals the vacancy's energy was 0.3 eV from the measured one on average and up to 1.1 eV off; no alloy or metallic compound was checked, and of magnetic compounds only two oxides, whose O vacancies were 0.3 and 0.9 eV too high."}, "notes": ["It is in a supercell of 54 atoms that repeats every 11.3 Å.", "In the compound the chemical potential of Mg is at most its element's, and wherever it is lower, the vacancy costs less by as much."], "values": {"formation_energy_with_its_atom_put_in_its_element_eV": 1.48, "the_same_with_no_atom_moved_eV": 2.07, "element_as": "hcp Mg (space group P6_3/mmc)", "change_of_net_moment_muB": 0.0}, "structure": {"cell": {"a": 7.324, "c": 4.312}, "sites": [["Y", "3f", 0.4152, 0, 0], ["Mg", "3g", 0.7601, 0, 0.5], ["Pd", "1a", 0, 0, 0], ["Ga", "2d", "1/3", "2/3", 0.5]], "relaxed_in": "r²SCAN", "starting_structure": "a calculated one from the Open Quantum Materials Database"}, "ground_state": {"method": "r²SCAN", "program": "dft", "energy_above_hull_meV_per_atom": 0, "magnetic_order": "none"}, "notes_on_the_results": {"notes": ["Relaxing moves the nearest atoms: 2 Pd by 0.08 Å inwards; 2 Ga by 0.03 to 2.82 Å inwards; 2 Mg by 0.03 Å inwards; 2 Y by 0.08 Å inwards. One Ga atom moves into the empty site and leaves its own, so the defect is an antisite beside a vacancy of Ga. The distances that shorten by 0.4 Å or more, to under 3.6 Å, are 2 Ga–Pd from 4.75 to 2.70 Å, 2 Ga–Y from 5.64 to 3.37 Å, 1 Ga–Mg from 5.82 to 3.00 Å, 1 Ga–Ga from 4.23 to 2.80 Å and 1 Ga–Mg from 4.58 to 3.02 Å.", "A learned potential (PET-OMat) gave DFT its first guess. It also pushed the atoms around this vacancy to look for other minima, and the lowest that it reached in that way led DFT to a higher form. The potential also relaxed nearby atoms of other elements into the empty site. Only its lowest result was a further starting structure for DFT, with one Ga moved in from 2.8 Å away. That led to the lowest form. A form with the site still empty could persist behind a barrier, which wasn't calculated. Such a search can miss a still lower form. Also relaxed: the same site from its first guess, 0.51 eV higher (its largest move is Pd's 0.11 Å); the same site from a pushed guess, 0.55 eV higher (its largest move is Pd's 2.88 Å and its shortest new contact is Ga–Pd at 2.74 Å). Part of that comparison is only on the relaxation's coarser k-points."]}, "run_times": {"this_property": ["The learned potential PET-OMat, relaxations of a supercell with a vacancy (53 atoms, 1 defect position): 25 s on 16 vCPUs (AMD EPYC).", "r²SCAN relaxation in a fixed cell, 3 runs (53 atoms, 3×3×3 k-mesh): from 57 s (4 steps) to 3.2 min (spin-polarised, 2 steps) on 16 vCPUs, summing to 5.7 min.", "r²SCAN single point, 6 runs (53 atoms): from 35 s (3×3×3 k-mesh) to 7.8 min (3×3×3 k-mesh, spin-polarised) on 16 vCPUs, summing to 21 min.", "r²SCAN single point, 2 runs (9 atoms): 26 s (162 k-points) and 67 s (750 k-points) on 4 vCPUs (Intel Xeon).", "r²SCAN relaxation in a fixed cell, 2 runs (3×3×3 k-mesh, 4 steps): 2.3 min (53 atoms) and 5.6 min (54 atoms) on 16 vCPUs (Intel Xeon).", "r²SCAN single point, 3 runs (53 atoms): from 10 min (5×5×5 k-mesh) to 11 min (3×3×3 k-mesh, spin-polarised) on 16 vCPUs (Intel Xeon), summing to 32 min.", "Together these used 18 vCPU-hours.", "Its runs, timed or not, include those on the perfect crystal, but not any shared ones behind its element's energy.", "Besides those, the learned potential PET-OMat, relaxations with an atom of another element moved into the empty site: 5 min on 16 vCPUs (AMD EPYC), for 64 vacancies at once."]}}